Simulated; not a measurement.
{"formula": "Pu2OCl3", "space_group": "C2/m", "property": "relaxed structure and formation energy", "method": {"name": "r²SCAN+U (U = 1 eV on Pu)", "program": "dft", "known_error": "On 18 oxides and halides of Np and Pu in our tests, each left out of the fit of its elements' energies, it missed measured formation enthalpies by 0.04 eV per atom on average, but, partly against estimated enthalpies, it put some halides 0.05 to 0.27 too low."}, "notes": ["A learned potential took the relaxation's first steps, and DFT finished it. No distortion of lower symmetry was looked for, except any that an order of spins or orbitals brings, so the crystal may be unstable against one.", "The values with spin–orbit coupling rest on a further run, with no atom moved and the spins started along c. All the others leave it out.", "The hull is built from a list of measured and predicted phases of these elements, in the same method. Most of those were relaxed by a learned potential and then loosely by DFT, which in a few left the potential's cell as it was.", "The energies of the metals with a U, and of O₂, F₂ and Cl₂, each have a shift that is fitted to measured formation enthalpies.", "The density takes Pu's mass number as 244.", "A label such as Pu1 counts that element's sites, in the structure's order.", "The formation energy is relative to Pu's fitted energy, O₂'s fitted energy and Cl₂'s fitted energy.", "Our list of phases has no other structure of this formula, so none was compared.", "The moments on plutonium are the spins alone, without the orbital moment, which opposes the spin and is usually as large or larger. The real moments on plutonium, and their order, may be quite different, or they may vanish. With five 5f electrons plutonium's real moment is about 1 μB at most, and with six it is zero, so a larger spin here doesn't mean a larger real moment.", "Plutonium has no stable isotope, so this crystal is radioactive.", "Its gap is called direct or indirect in the zone of the magnetic cell, which is twice as large as the crystal's primitive cell and folds its bands.", "The formation energy isn't corrected for spin–orbit coupling.", "In our tests on NpO₂ and PuO₂, the gap in r²SCAN+U was 0.9 to 1.4 eV too narrow (against the measured gaps in McCleskey et al., J. Appl. Phys. 113, 013515, 2013).", "r²SCAN+U can choose the wrong magnetic order, or give one to a crystal that really has none."], "caution": "Some of these results are doubtful; see the notes after them.", "structure": {"cell": {"a": 15.741, "b": 4.026, "c": 10.439, "beta": 117.79}, "sites": [["Pu", "4i", 0.0907, 0, 0.4408], ["Pu", "4i", 0.3664, 0, 0.2085], ["O", "4i", 0.0762, 0, 0.6577], ["Cl", "4i", 0.1621, 0, 0.0076], ["Cl", "4i", 0.2698, 0, 0.383], ["Cl", "4i", 0.4483, 0, 0.7755]], "relaxed_in": "r²SCAN+U (U = 1 eV on Pu)", "before_relaxation": {"source": "a calculated one from the Alexandria database", "space_group": "C2/m", "cell": {"a": 15.987, "b": 3.986, "c": 10.587, "beta": 118.35}, "sites": [["Pu", "4i", 0.0906, 0, 0.451], ["Pu", "4i", 0.3636, 0, 0.2023], ["O", "4i", 0.0734, 0, 0.6539], ["Cl", "4i", 0.1619, 0, 0.0086], ["Cl", "4i", 0.2725, 0, 0.3813], ["Cl", "4i", 0.4494, 0, 0.7601]]}}, "values": {"formation_energy_eV_per_atom": -2.724, "energy_above_hull_meV_per_atom": 15, "band_gap_eV": 0.32, "gap_is_direct": true, "least_direct_gap_eV": 0.32, "density_g_per_cm3": 6.93, "volume_Å3_per_atom": 24.38, "magnetic_order": "antiferromagnetic", "kind_of_order_is_decided_in_this_method": true, "net_moment_μB_per_formula_unit": 0.0, "band_gap_with_spin_orbit_eV": 0.38, "dimensions_of_bonding": 3, "is_polar": false, "nearest_neighbours_Å": {"Pu–O": 2.33, "Pu–Cl": 2.84}, "neighbours": {"Pu1": "2 O at 2.33 and 2.38 Å (80° apart) and 5 Cl (2 at 2.87, 2 at 2.91 and 1 at 3.15 Å)", "Pu2": "2 O at 2.38 Å (116° apart) and 5 Cl at 2.84 to 2.91 Å", "O": "4 Pu (1 at 2.33 and 3 at 2.38 Å)", "Cl1": "3 Pu (2 at 2.90 and 1 at 2.91 Å)", "Cl2": "4 Pu (1 at 2.87, 2 at 2.91 and 1 at 3.15 Å)", "Cl3": "3 Pu (1 at 2.84 and 2 at 2.87 Å)"}, "shortest_distances_of_other_pairs_Å": {"Pu–Pu": 3.6}, "lowest_mixture_of_other_formulas": [{"formula": "PuOCl", "space_group": "P4/nmm", "share_of_atoms": 0.5, "formation_energy_eV_per_atom": -3.19, "structure_is_from": "the Materials Project"}, {"formula": "Pu2Cl5", "space_group": "C2/c", "share_of_atoms": 0.467, "formation_energy_eV_per_atom": -2.451, "structure_is_from": "OQMD"}, {"formula": "Pu", "share_of_atoms": 0.033}], "energy_above_that_mixture_meV_per_atom": 15}, "notes_on_the_results": {"notes": ["Through its 2 O and 5 Cl, Pu1 shares edges with 9 Pu, and a corner with 1 Pu. Through its 2 O and 5 Cl, Pu2 shares edges with 8 Pu, and a corner with 1 Pu.", "The lowest calculated mixture of competing phases rests on the fitted energy of Pu, with which that metal's compounds can be off by 1 eV for each of its atoms. Alloys and other metal-rich compounds of Pu are left out in r²SCAN+U, and one of them might lower the mixture.", "Occupations of the f shells' natural orbitals, out of 1 for each spin, with U = 1 eV on Pu: Pu1, majority 0.99 × 3, 0.98, 0.97, 0.40, 0.04 and minority 0.03, 0.02 × 3, 0.01 × 3; Pu2, majority 0.99 × 5, 0.29, 0.04 and minority 0.04, 0.02 × 3, 0.01 × 3. These 5f orbitals are found without spin–orbit coupling, which would mix them, so the real states are combinations of them.", "The electrons with a U may settle in several states, and this is the lowest that a search found in this cell.", "Spin–orbit coupling changes the gap by at most a third, and on average narrows the direct gaps by under a third of the least one, so the bands are taken not to be inverted by it."]}, "run_times": {"relaxation_and_ground_state": ["The learned potential PET-OMat, first guess at the structure, which DFT may not use (12 atoms): 8 s on 4 vCPUs (Intel Xeon).", "r²SCAN+U single point, 4 runs (12 atoms, 36 k-points, spin-polarised): 4.5 to 11 min each on 4 vCPUs (Intel Xeon), summing to 28 min.", "r²SCAN+U single point, 40 runs (spin-polarised, light settings): from 27 s (12 atoms, 96 k-points) to 7.0 min (24 atoms, 56 k-points) on 16 vCPUs, summing to 85 min.", "r²SCAN+U search for the lowest filling of the orbitals, 3 runs (spin-polarised, light settings): from 4.2 min to 14 min (both of those: 12 atoms, 12 k-points) on 4 vCPUs (Intel Xeon), summing to 26 min.", "r²SCAN+U relaxation, 6 runs (spin-polarised): from 6.1 min (12 atoms, 150 k-points, 3 steps) to 40 min (24 atoms, 168 k-points, 2 steps) on 16 vCPUs (Intel Xeon), summing to 92 min.", "r²SCAN+U single point with band energies, 3 runs (24 atoms, spin-polarised): from 2.3 min (24 k-points, bands at 13 k-points) to 15 min (168 k-points, bands at 131 k-points) on 16 vCPUs (Intel Xeon), summing to 31 min.", "r²SCAN+U+SOC single point with band energies, 2 runs (24 atoms, 24 k-points): 22 min (bands at 13 k-points) and 80 min (with a search for the band edges over many further k-points) on 16 vCPUs.", "Together these used 86 vCPU-hours."]}}